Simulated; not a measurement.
{"formula": "SrSi7P10", "space_group": "P1", "property": "point defect", "of": {"defect": "Sm on Sr's site"}, "method": {"name": "HSE06 supercell at one k-point, with the atoms held where r²SCAN left them after a search in PBEsol, and corrected for its size, with the 4f electrons of Sm held in the core, as many as Sm³⁺ has", "program": "VASP 6.6.1, with our DFT code for the band gap and the permittivities, and pydefect 0.10.1 for the correction", "known_error": "This sort of defect wasn't checked systematically, but donors' levels deeper than 0.1 eV were 0.3 eV from measured ones on average, and anion vacancies' 0.5 eV; any level at which the 4f shell of Sm gains or loses an electron is missing, and so is any charge that needs one."}, "notes": ["Charges from +1 to −1 were calculated, in a supercell of 54 atoms whose images lie 9.5 Å apart. There, at one mean-value k-point, away from Γ, VASP relaxed nine defect structures with PBEsol, and then, with r²SCAN, the best at each charge that the defect held. A relaxation stops, often at its first step in the second functional, once it is predicted to gain under 4 meV more in the first or 8 meV in the second, and that gain is counted. One that runs out of steps may have up to 50 meV left. The size correction (after Kumagai and Oba) uses a static permittivity of 14.8 to 19.0 by axis.", "Only the nearest neighbours are listed, so longer bonds may be left out."], "caution": "Some of these results are doubtful; see the notes after them.", "structure": {"cell": {"a": 6.185, "b": 8.095, "c": 8.193, "alpha": 106.77, "beta": 99.14, "gamma": 105.19}, "sites": [["Sr", "1a", -0.0001, 0.0031, 0.0009], ["Si", "1a", 0.0431, 0.8233, 0.4481], ["Si", "1a", 0.2342, 0.5837, 0.0865], ["Si", "1a", 0.4197, 0.2963, 0.7406], ["Si", "1a", 0.4875, 0.6384, 0.5226], ["Si", "1a", 0.5702, 0.0096, 0.363], ["Si", "1a", 0.6662, 0.3803, 0.1713], ["Si", "1a", 0.9501, 0.4617, 0.6196], ["P", "1a", 0.1027, 0.3513, 0.8182], ["P", "1a", 0.2136, 0.7252, 0.6468], ["P", "1a", 0.28, 0.092, 0.4569], ["P", "1a", 0.3508, 0.4269, 0.2509], ["P", "1a", 0.443, 0.8462, 0.081], ["P", "1a", 0.5452, 0.1608, 0.9139], ["P", "1a", 0.6722, 0.5546, 0.7285], ["P", "1a", 0.7579, 0.9046, 0.5586], ["P", "1a", 0.8392, 0.2518, 0.3473], ["P", "1a", 0.9161, 0.6389, 0.1644]], "relaxed_in": "r²SCAN", "starting_structure": "a calculated one from the Open Quantum Materials Database"}, "values": {"host_band_gap_eV": 1.36, "stable_charges": [1, 0], "transition_levels": [{"charges": "+1/0", "above_valence_band_eV": null, "below_conduction_band_eV": null}]}, "ground_state": {"method": "r²SCAN", "program": "our DFT code", "energy_above_hull_meV_per_atom": 0, "magnetic_order": "none"}, "notes_on_the_results": {"notes": ["VASP then ran HSE06 on three of the defect's structures and on the perfect cell, with the atoms held. Those are the states that were stable in r²SCAN or might become so, and the hybrid hasn't tested any other charge. The valence-band top is the perfect cell's highest level, moved by r²SCAN's step from its k-point to the true top, and the gap of 1.4 eV is HSE06's by our DFT code.", "A carrier is widely spread in the hybrid. In so small a cell its exchange with itself and the size correction then make its level too deep, so that isn't settled.", "As the Fermi level rises through the gap, the defect's charge goes from +1 to 0. (+1/0) isn't settled, and came out 1.19 eV above the valence-band top and 0.17 eV below the conduction-band bottom. No negative state was found to be stable in the gap (though the crossing (0/−1) lies only 0.05 eV inside the conduction band).", "Counting from the valence-band top, the study from r²SCAN's energies, in the same gap, has (+1/0) at 1.25 eV.", "At a charge of +1, it has 7 P at 2.94 to 3.56 Å, where Sr had 12 P at 3.36 to 3.77 Å (of which 5 P are now 3.76 to 4.03 Å away), and lies 0.5 Å off the site. At a charge of 0, with one unpaired electron and 42% of the atoms' spin on one Sm, it has 7 P at 2.93 to 3.56 Å, where Sr had 12 P at 3.36 to 3.77 Å (of which 5 P are now 3.73 to 4.06 Å away), and lies 0.6 Å off the site.", "At a charge of 0 a carrier has a wide orbital, which in so small a cell gains up to 0.12 eV too much by exchange with itself, so it may be bound that much less.", "The 4f electrons of Sm are held in the core, so any band edge, level or trapping that they would bring is left out. At a charge of −1 the extra electrons spread widely from each of the search's usual starting structures that settled in PBEsol, whose conduction band lies too low. So four distorted starting structures were relaxed again at a k-point where that band lies 0.42 eV higher. None gave a settled structure with those electrons localised in the gap. A DX centre isn't ruled out.", "The remaining notes are on the crystal's structure and ground state.", "At its size, the gap in r²SCAN is typically 20 to 40% too narrow, by our tests, and can be under half the real one."]}, "run_times": {"this_property": ["Our DFT code, r²SCAN single point (18 atoms, 36 k-points): 31 s on 4 vCPUs (AMD EPYC).", "Our DFT code, HSE06 single point with band energies (18 atoms, 45 k-points, bands at 5 k-points): 3.4 min on 32 vCPUs (AMD EPYC).", "Our DFT code, r²SCAN single point with band energies (18 atoms, 60 k-points, bands at 4 k-points): 13 s on 16 vCPUs (AMD EPYC).", "Our DFT code, r²SCAN DFPT Γ-point phonons, permittivity and Born charges with their ground state (18 atoms, 80 k-points, further k-points of its own for the field's response): 3.3 min on 16 vCPUs (AMD EPYC).", "pydefect, finite-size charge corrections, 10 runs: 2 to 3 s each on 4 vCPUs, summing to 22 s.", "Its runs, timed or not, include those on the perfect crystal, and the semilocal search for the defect's structures."]}}